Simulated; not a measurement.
{"step": "CH3N(C)CH2CH2N(CH)CH3* → CH3N(C)CH2CH2N(C)CH3* + H*", "face": "CoAl(110)", "about": "Part of a network of reactions for the thermal atomic layer deposition of CoAl on itself. The slab was cut from the crystal at rev-vdW-DF2's lattice (a = 2.839 Å), and is 6.2 Å thick, with its lowest 50% of atoms held and Al and Co outermost. It's the face that NiAl and RhAl have lowest in rev-vdW-DF2, and its surface energy is 5% above that of CoAl's own lowest, (210), at the middle of the film's range of chemical potentials. In rev-vdW-DF2's tests of this slab with Cl, CO and an adatom, a finer k-mesh than the energies' moved an energy of adsorption by up to 0.02 eV (0.8%), a wider cell (where the site was the same) by 0.006 eV (0.3%), and more held layers by 0.04 eV (1.9%), where the percentages are of those energies' mean size. The clean slab has no moment in rev-vdW-DF2, but r²SCAN+rVV10 has a magnetic state that is 41 meV an atom lower, which isn't used.", "method": "Plane-wave PAW DFT in our DFT code. rev-vdW-DF2 made the structures and vibrations, from starts that learned potentials proposed, and r²SCAN+rVV10, optB88-vdW and RPBE are single points on those structures. optB88-vdW is close kin to rev-vdW-DF2, so their agreement shows little, and RPBE has no dispersion, so it binds large fragments too weakly. A star marks what is adsorbed. Each fragment is alone in its cell on a clean face, where a film that grows is crowded and rough. Energies are electronic, with no zero-point energy unless they say so. The slab is Al32Co32, with its lowest 32 atoms held, in a cell of 0.91 nm² by 25 Å, with a dipole correction. Its k-mesh is 2×2 shifted for structures and 3×3 shifted for energies, which are extrapolated from a Gaussian smearing of 0.2 eV. Each energy had a search for lower electronic states. rev-vdW-DF2's also tested for a magnet, and the other methods have spin only where it found one. Wavenumbers are with the slab held still, so by the reduced mass the stretch of a bond to one of its atoms is too low, by up to about half where that atom is much the lighter. Reactants and products are each at their lowest found, and apart, from runs that aren't among those timed here. Atoms count as bonded within 1.22 times the sum of their covalent radii plus 0.1 Å, and hollows of different stacking aren't told apart.", "search": "The learned potential PET-MAD began 18 scans and 40 guesses with the bonds half made, and refined the lowest, which it also tried at 24 other places. Another learned potential climbed from 32 copies of the lowest tops. DFT tried 2 of the lowest paths, and a lower one may exist. Moves between sites and conformers are taken to be faster than the step. One calculator jumped between all these structures, which is the likely cause of any warning on its trajectory's energy.", "known_errors": ["Against 15 barriers of small molecules on Ru, Rh, Ir and NiAl, derived from measurements (three are those of functionals that match molecular beams, one of them RPBE), the mean absolute error was 0.41 eV (46% of the mean size) in rev-vdW-DF2, 0.50 (55%) in r²SCAN+rVV10, 0.35 (39%) in optB88-vdW and 0.16 (18%) in RPBE. On average rev-vdW-DF2 put the 7 from the gas 0.56 eV (77%) too low, the 5 splittings on the surface 0.29 eV (31%) too low and the 3 recombinations 0.28 eV (22%) too high. In rev-vdW-DF2, 29 differences between them of over 0.2 eV (0.87 on average) were 58% off, and 86% had the right sign. So rev-vdW-DF2 missed our pass mark (0.2 eV and 25%, with differences under 50% off and 85% right in sign). RPBE met it. Trends between faces are barely tested. No measured case had a halogen, a precursor or a large ligand, or was on Mo or a silicide.", "A random 162 steps were searched again on PET-MAD alone, about three times as hard and from another seed. In rev-vdW-DF2 its top was over 0.1 eV lower (about 14% of a typical barrier) in 24, and that much higher in 11. Only 10 of the lower ones were converged saddles that lead to the products, and those were at most 0.5 eV lower.", "As a test of the program alone, VASP made r²SCAN+rVV10 single points on the same structures for 1099 steps of smaller fragments without spin. Its barriers differed from our DFT code's by a mean 0.004 eV (0.6% of their mean size), and by at most 0.03."], "outcome": "In DFT a rough band between a minimum of the reactants and one of the products showed no saddle above both, so the top is the highest minimum on it.", "top_above_the_reactants_eV": {"rev-vdW-DF2": 0.01, "r²SCAN+rVV10": -0.15, "optB88-vdW": 0.09, "RPBE": -0.08, "range": "0.24 eV, of values near zero (0.24 eV without RPBE)"}, "reaction_energy_eV": {"rev-vdW-DF2": -0.89, "r²SCAN+rVV10": -1.06, "optB88-vdW": -0.82, "RPBE": -0.97, "range": "0.24 eV, 26% of their mean size (0.24 eV without RPBE)", "signs": "agree"}, "rates": {"about": "By transition-state theory, at kT/h over the highest in free energy of the top and the two sides, with no tunnelling, diffusion or count of equivalent paths. Where two fragments meet, a constant is per site, and is to be multiplied by both coverages. The adsorbate's atoms vibrate harmonically on a rigid slab, with imaginary modes and those under 50 cm⁻¹ raised to that, which understates the entropy of what is loosely bound.", "°C": [200, 300, 400], "forward": "In every method its free energy only falls, so it's at the theory's ceiling of kT/h, about 1e13 per s.", "backward": {"rev-vdW-DF2_zero_point_change_to_the_top_eV": 0.06, "rev-vdW-DF2_prefactor_over_the_top_at_300_°C_per_s": "1.1e+13", "log10_rate_constant_per_s": {"rev-vdW-DF2": [1.7, 3.6, 4.9], "r²SCAN+rVV10": [-0.1, 2.1, 3.7], "optB88-vdW": [2.4, 4.2, 5.5], "RPBE": [0.8, 2.8, 4.3], "range": [2.5, 2.1, 1.8], "range_without_RPBE": [2.5, 2.1, 1.8]}}}, "in_rev-vdW-DF2": {"apart": {"CH3N(C)CH2CH2N(CH)CH3*": "C to 2 Al and 2 Co; N to 1 Al; C to 1 Al and 2 Co", "CH3N(C)CH2CH2N(C)CH3*": "C to 1 Al and 2 Co (×2)", "H*": "H to 2 Co"}, "along_the_path": {"before": {"eV_against_the_top_on_the_structures_mesh": 0.0, "parting_C14–H15_Å": 1.3, "bonded": "C to 1 Al and 2 Co (×2); H to 1 Co"}, "top": {"eV_against_the_top_on_the_structures_mesh": 0.0, "parting_C14–H15_Å": 1.3, "bonded": "C to 1 Al and 2 Co (×2); H to 1 Co"}, "after": {"eV_against_the_top_on_the_structures_mesh": -0.73, "parting_C14–H15_Å": 2.92, "bonded": "C to 1 Al and 2 Co (×2); H to 2 Co"}}, "at_the_top": {"bonds_to_the_slab_Å": {"C1–Co(s)": [1.85, 1.86], "C1–Al(s)": [2.3], "C14–Co(s)": [1.87, 1.97], "C14–Al(s)": [2.31], "H15–Co(s)": [1.57]}, "own_bonds_Å": {"C1–N2": 1.35, "N2–C3": 1.46, "N2–C7": 1.47, "C7–C10": 1.56, "C10–N13": 1.46, "N13–C14": 1.37, "C14–H15": 1.3, "N13–C16": 1.46}, "bader_charge_e": -1.04, "bader_charges_e": {"C1": -0.21, "N2": -1.1, "C3": 0.32, "C7": 0.32, "C10": 0.32, "N13": -1.07, "C14": -0.13, "C16": 0.32}, "work_function_eV": {"clean": 5.0, "with_it": 3.19}, "d_band_centre_of_the_bonded_atoms_when_clean_eV": -0.72, "largest_move_of_a_slab_atom_Å": 0.2, "wavenumbers_cm-1": "63 76 101 111 125 160 185 218 255 266 276 341 362 412 455 469 498 589 643 670 777 838 881 943 1012 1056 1068 1086 1092 1109 1155 1189 1219 1254 1304 1342 1347 1356 1398 1406 1417 1424 1427 1434 1452 1457 1894 2901 2908 2915 2932 2964 2966 2977 2984 3024 3033", "structure_Å": "C1 0.00 0.00 1.20; N2 -0.24 0.22 2.51; C3 -1.07 -0.69 3.29; H4 -1.08 -1.67 2.80; H5 -2.11 -0.33 3.36; H6 -0.66 -0.79 4.31; C7 0.05 1.52 3.12; H8 0.38 1.35 4.16; H9 0.89 1.95 2.55; C10 -1.17 2.48 3.09; H11 -1.60 2.61 4.10; H12 -1.96 2.08 2.43; N13 -0.85 3.82 2.58; C14 -1.19 4.21 1.31; H15 -1.01 5.49 1.47; C16 0.06 4.59 3.41; H17 0.03 5.65 3.12; H18 -0.23 4.49 4.47; H19 1.11 4.24 3.30; Al(s) -1.55 1.06 -0.13; Co(s) 0.94 0.88 -0.13; Co(s) -0.53 -1.21 -0.10; Al(s) 0.31 3.21 -0.13; Co(s) -0.67 5.52 -0.06; Co(s) -2.16 3.44 -0.09"}}, "notes": ["Another path has a saddle in rev-vdW-DF2, at +0.26 eV from this top.", "In r²SCAN+rVV10, RPBE the top lies below the reactants or the products, so the barrier is only the rise to the higher of those."], "run_times": ["a search for a fragment's poses with the learned potential PET-MAD (83 atoms): 666 s on 16 vCPUs (AMD EPYC).", "a search for a step's saddles with the learned potential PET-MAD (83 atoms): 1,382 s on 16 vCPUs (AMD EPYC).", "rev-vdW-DF2 search for a saddle and its ends in our DFT code, with the learned potential PET-MAD choosing the steps (83 atoms): 862 s on 16 vCPUs (AMD EPYC).", "rev-vdW-DF2 relaxation of a slab in our DFT code (64 atoms): 17 s on 16 vCPUs (AMD EPYC).", "rev-vdW-DF2 single point on a slab in our DFT code, with a search for lower electronic states, 3 runs (64 to 83 atoms): 11 to 2,030 s each on 16 vCPUs (AMD EPYC, Intel Xeon).", "r²SCAN+rVV10 single point on a slab in our DFT code, with a search for lower electronic states, 2 runs (64 to 83 atoms): 66 to 172 s each on 16 vCPUs (AMD EPYC, Intel Xeon).", "optB88-vdW single point on a slab in our DFT code, with a search for lower electronic states, 2 runs (64 to 83 atoms): 23 to 41 s each on 16 vCPUs (AMD EPYC).", "RPBE single point on a slab in our DFT code, with a search for lower electronic states, 2 runs (64 to 83 atoms): 18 to 56 s each on 16 vCPUs (AMD EPYC, Intel Xeon).", "searches for saddles and their ends with a learned potential, and not DFT (83 atoms): 27 s on one shared H100.", "rev-vdW-DF2 force constants of an adsorbate by finite differences in our DFT code, 4 runs (83 atoms): 254 to 367 s each on 16 vCPUs (AMD EPYC)."]}